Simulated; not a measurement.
{"series": "Responses to fields and strains: HfO2 with 2 Si on cation sites, in a cell of 32 formula units, stress-free", "what_changes": "the dopants' arrangement", "about": "These values are gathered from the members' own records, and the series may have further members that aren't given here. A pair of members is compared in the methods that have both. The methods disagree on it if two put it in opposite orders, each by more than any stated margin, and it's otherwise too close to tell if one is within that margin. Signs are counted likewise. A percentage is null where the mean size is within the margin. Agreement between methods doesn't show that they're right.", "quantities": [{"quantity": "the polar phase's mean static permittivity", "methods_and_checks": ["DFT, for one domain at 0 K, from structures that the learned potential PET-MAD proposed. Each functional has its own relaxations. Against measurements, the static permittivity of stress-free cells in r²SCAN+rVV10 had errors of −31 to +145% (8 values) in HfO2 and its alloys and −11 to +27% (6 values) in ZrO2 and its alloys."], "members": [{"member": "in quasi-random arrangement 1", "r²SCAN+rVV10": 23.5, "r²SCAN": 24.5, "PBEsol": 25.0, "LDA": 23.8, "HSE06": 24.1}, {"member": "in quasi-random arrangement 2", "r²SCAN+rVV10": 22.4, "r²SCAN": 23.4, "PBEsol": 23.7, "LDA": 22.5, "HSE06": 22.3}, {"member": "in quasi-random arrangement 3", "r²SCAN+rVV10": 21.3, "r²SCAN": 22.3, "PBEsol": 22.5, "LDA": 21.2, "HSE06": 22.1}, {"member": "filling adjacent cation planes in turn, normal to the polar phase's b axis", "note": "In r²SCAN and HSE06 the polar cell lies 41 to 42% of the way from the pure phase to the tetragonal phase, so its piezoelectric constants can be far from an undistorted one's. The polar phase's ions don't respond linearly to fields of ±1 MV/cm in r²SCAN+rVV10, so its linear values may hold only for much smaller ones. The polar phase's ions don't respond linearly to strains of ±0.5% in r²SCAN+rVV10, so its linear values may hold only for much smaller ones.", "r²SCAN+rVV10": 24.4, "r²SCAN": 26.5, "PBEsol": 23.8, "LDA": 22.5, "HSE06": 25.7}, {"member": "filling adjacent cation planes in turn, normal to the polar phase's c axis", "r²SCAN+rVV10": 21.8, "r²SCAN": 22.7, "PBEsol": 23.0, "LDA": 21.8, "HSE06": 22.2}], "agreement": {"margin": 0.2, "all methods": {"on_each_member's_sign": {"agree": 5, "disagree": 0}, "on_each_pair's_order": {"agree": 5, "disagree": 1, "too_close_to_tell": 4}}, "r²SCAN against r²SCAN+rVV10": {"on_each_member's_sign": {"agree": 5, "disagree": 0}, "on_each_pair's_order": {"agree": 10, "disagree": 0}, "mean_difference": 1.2, "mean_absolute_difference_as_percent_of_the_mean_size": 5.3, "mean_absolute_difference_in_changes_between_members_as_percent_of_their_mean_size": 30.4}, "PBEsol against r²SCAN+rVV10": {"on_each_member's_sign": {"agree": 5, "disagree": 0}, "on_each_pair's_order": {"agree": 8, "disagree": 1, "too_close_to_tell": 1}, "mean_difference": 0.92, "mean_absolute_difference_as_percent_of_the_mean_size": 5.1, "mean_absolute_difference_in_changes_between_members_as_percent_of_their_mean_size": 54.4}, "LDA against r²SCAN+rVV10": {"on_each_member's_sign": {"agree": 5, "disagree": 0}, "on_each_pair's_order": {"agree": 8, "disagree": 1, "too_close_to_tell": 1}, "mean_difference": -0.32, "mean_absolute_difference_as_percent_of_the_mean_size": 2.1, "mean_absolute_difference_in_changes_between_members_as_percent_of_their_mean_size": 58.2}, "HSE06 against r²SCAN+rVV10": {"on_each_member's_sign": {"agree": 5, "disagree": 0}, "on_each_pair's_order": {"agree": 7, "disagree": 0, "too_close_to_tell": 3}, "mean_difference": 0.6, "mean_absolute_difference_as_percent_of_the_mean_size": 2.8, "mean_absolute_difference_in_changes_between_members_as_percent_of_their_mean_size": 40.5}}}, {"quantity": "the polar phase's e33, in C/m²", "methods_and_checks": ["DFT, for one domain at 0 K, from structures that the learned potential PET-MAD proposed. Each functional has its own relaxations. Signs are for an axis along the polarisation, as counted from the fluorite structure. This quantity wasn't checked against measurements in HfO2 or ZrO2."], "members": [{"member": "in quasi-random arrangement 1", "r²SCAN+rVV10": -1.93, "r²SCAN": -2.08, "PBEsol": -1.84, "LDA": -1.78, "HSE06": -2.4}, {"member": "in quasi-random arrangement 2", "r²SCAN+rVV10": -1.72, "r²SCAN": -1.92, "PBEsol": -1.64, "LDA": -1.7, "HSE06": -1.7}, {"member": "in quasi-random arrangement 3", "r²SCAN+rVV10": -1.03, "r²SCAN": -0.87, "PBEsol": -0.99, "LDA": -1.18, "HSE06": -0.82}, {"member": "filling adjacent cation planes in turn, normal to the polar phase's b axis", "note": "In r²SCAN and HSE06 the polar cell lies 41 to 42% of the way from the pure phase to the tetragonal phase, so its piezoelectric constants can be far from an undistorted one's. The polar phase's ions don't respond linearly to fields of ±1 MV/cm in r²SCAN+rVV10, so its linear values may hold only for much smaller ones. The polar phase's ions don't respond linearly to strains of ±0.5% in r²SCAN+rVV10, so its linear values may hold only for much smaller ones.", "r²SCAN+rVV10": -1.98, "r²SCAN": -1.26, "PBEsol": -1.73, "LDA": -1.84, "HSE06": -1.28}, {"member": "filling adjacent cation planes in turn, normal to the polar phase's c axis", "r²SCAN+rVV10": -1.36, "r²SCAN": -1.39, "PBEsol": -1.29, "LDA": -1.36, "HSE06": -1.51}], "agreement": {"margin": 0.015, "all methods": {"on_each_member's_sign": {"agree": 5, "disagree": 0}, "on_each_pair's_order": {"agree": 7, "disagree": 3}}, "r²SCAN against r²SCAN+rVV10": {"on_each_member's_sign": {"agree": 5, "disagree": 0}, "on_each_pair's_order": {"agree": 7, "disagree": 3}, "mean_difference": 0.1, "mean_absolute_difference_as_percent_of_the_mean_size": 15.7, "mean_absolute_difference_in_changes_between_members_as_percent_of_their_mean_size": 87.0}, "PBEsol against r²SCAN+rVV10": {"on_each_member's_sign": {"agree": 5, "disagree": 0}, "on_each_pair's_order": {"agree": 9, "disagree": 1}, "mean_difference": 0.106, "mean_absolute_difference_as_percent_of_the_mean_size": 6.6, "mean_absolute_difference_in_changes_between_members_as_percent_of_their_mean_size": 17.8}, "LDA against r²SCAN+rVV10": {"on_each_member's_sign": {"agree": 5, "disagree": 0}, "on_each_pair's_order": {"agree": 10, "disagree": 0}, "mean_difference": 0.032, "mean_absolute_difference_as_percent_of_the_mean_size": 5.7, "mean_absolute_difference_in_changes_between_members_as_percent_of_their_mean_size": 30.0}, "HSE06 against r²SCAN+rVV10": {"on_each_member's_sign": {"agree": 5, "disagree": 0}, "on_each_pair's_order": {"agree": 7, "disagree": 3}, "mean_difference": 0.062, "mean_absolute_difference_as_percent_of_the_mean_size": 19.3, "mean_absolute_difference_in_changes_between_members_as_percent_of_their_mean_size": 109.3}}}, {"quantity": "the polar phase's d33 with its plane clamped, in pm/V", "methods_and_checks": ["DFT, for one domain at 0 K, from structures that the learned potential PET-MAD proposed. Each functional has its own relaxations. Signs are for an axis along the polarisation, as counted from the fluorite structure. This quantity wasn't checked against measurements in HfO2 or ZrO2."], "members": [{"member": "in quasi-random arrangement 1", "note": "Its own record lists a doubt. The polar phase's softest strain has a modulus of 50 GPa in r²SCAN+rVV10, 33 GPa in r²SCAN, 47 GPa in PBEsol, 63 GPa in LDA and 19 GPa in HSE06, so the constants d that involve it are uncertain.", "r²SCAN+rVV10": -4.95, "r²SCAN": -5.57, "PBEsol": -4.92, "LDA": -4.46, "HSE06": -6.91}, {"member": "in quasi-random arrangement 2", "note": "Its own record lists a doubt. The polar phase's softest strain has a modulus of 59 GPa in r²SCAN+rVV10, 11 GPa in r²SCAN, 58 GPa in PBEsol, 75 GPa in LDA and 36 GPa in HSE06, so the constants d that involve it are uncertain.", "r²SCAN+rVV10": -4.51, "r²SCAN": -8.61, "PBEsol": -4.48, "LDA": -4.38, "HSE06": -4.7}, {"member": "in quasi-random arrangement 3", "r²SCAN+rVV10": -2.67, "r²SCAN": -2.3, "PBEsol": -2.68, "LDA": -3.07, "HSE06": -2.21}, {"member": "filling adjacent cation planes in turn, normal to the polar phase's b axis", "note": "In r²SCAN and HSE06 the polar cell lies 41 to 42% of the way from the pure phase to the tetragonal phase, so its piezoelectric constants can be far from an undistorted one's. The polar phase's softest strain has a modulus of 52 GPa in r²SCAN+rVV10, 23 GPa in r²SCAN, 58 GPa in PBEsol, 67 GPa in LDA and 16 GPa in HSE06, so the constants d that involve it are uncertain. The polar phase's ions don't respond linearly to fields of ±1 MV/cm in r²SCAN+rVV10, so its linear values may hold only for much smaller ones. The polar phase's ions don't respond linearly to strains of ±0.5% in r²SCAN+rVV10, so its linear values may hold only for much smaller ones.", "r²SCAN+rVV10": -5.61, "r²SCAN": -3.02, "PBEsol": -4.78, "LDA": -4.93, "HSE06": -3.19}, {"member": "filling adjacent cation planes in turn, normal to the polar phase's c axis", "note": "Its own record lists a doubt. The polar phase's softest strain has a modulus of 57 GPa in r²SCAN+rVV10, 45 GPa in r²SCAN, 53 GPa in PBEsol, 65 GPa in LDA and 38 GPa in HSE06, so the constants d that involve it are uncertain.", "r²SCAN+rVV10": -3.46, "r²SCAN": -3.58, "PBEsol": -3.46, "LDA": -3.43, "HSE06": -3.92}], "agreement": {"margin": 0.05, "all methods": {"on_each_member's_sign": {"agree": 5, "disagree": 0}, "on_each_pair's_order": {"agree": 6, "disagree": 4}}, "r²SCAN against r²SCAN+rVV10": {"on_each_member's_sign": {"agree": 5, "disagree": 0}, "on_each_pair's_order": {"agree": 6, "disagree": 4}, "mean_difference": -0.376, "mean_absolute_difference_as_percent_of_the_mean_size": 36.8, "mean_absolute_difference_in_changes_between_members_as_percent_of_their_mean_size": 195.0}, "PBEsol against r²SCAN+rVV10": {"on_each_member's_sign": {"agree": 5, "disagree": 0}, "on_each_pair's_order": {"agree": 9, "disagree": 1}, "mean_difference": 0.176, "mean_absolute_difference_as_percent_of_the_mean_size": 4.2, "mean_absolute_difference_in_changes_between_members_as_percent_of_their_mean_size": 23.2}, "LDA against r²SCAN+rVV10": {"on_each_member's_sign": {"agree": 5, "disagree": 0}, "on_each_pair's_order": {"agree": 10, "disagree": 0}, "mean_difference": 0.186, "mean_absolute_difference_as_percent_of_the_mean_size": 8.2, "mean_absolute_difference_in_changes_between_members_as_percent_of_their_mean_size": 35.5}, "HSE06 against r²SCAN+rVV10": {"on_each_member's_sign": {"agree": 5, "disagree": 0}, "on_each_pair's_order": {"agree": 7, "disagree": 3}, "mean_difference": 0.054, "mean_absolute_difference_as_percent_of_the_mean_size": 25.9, "mean_absolute_difference_in_changes_between_members_as_percent_of_their_mean_size": 131.3}}}, {"quantity": "the tetragonal phase's mean static permittivity", "methods_and_checks": ["DFT, for one domain at 0 K, from structures that the learned potential PET-MAD proposed. Each functional has its own relaxations. Against measurements, the static permittivity of stress-free cells in r²SCAN+rVV10 had errors of −31 to +145% (8 values) in HfO2 and its alloys and −11 to +27% (6 values) in ZrO2 and its alloys."], "members": [{"member": "in quasi-random arrangement 1", "note": "In every method the tetragonal cell has distorted with the cell's own period, and only 53 to 63% of the Hf and Zr that could have eight bonds keep them. That can halve its permittivity. In r²SCAN+rVV10 the tetragonal cell would deform if it were wholly free, so its permittivity is only that of a held cell. The other methods weren't tested for that.", "PBEsol": 45.2, "LDA": 43.4, "HSE06": 79.7}, {"member": "in quasi-random arrangement 2", "note": "In every method the tetragonal cell has distorted with the cell's own period, and only 33 to 47% of the Hf and Zr that could have eight bonds keep them. That can halve its permittivity.", "r²SCAN+rVV10": 32.8, "r²SCAN": 32.3, "PBEsol": 35.2, "LDA": 27.9, "HSE06": 31.1}, {"member": "in quasi-random arrangement 3", "note": "In every method the tetragonal cell has distorted with the cell's own period, and only 53 to 63% of the Hf and Zr that could have eight bonds keep them. That can halve its permittivity. In r²SCAN+rVV10 the tetragonal cell would deform if it were wholly free, so its permittivity is only that of a held cell. The other methods weren't tested for that. The tetragonal phase's ions don't respond linearly to fields of ±1 MV/cm in r²SCAN+rVV10, so its linear values may hold only for much smaller ones.", "PBEsol": 45.5, "LDA": 43.4, "HSE06": 76.2}, {"member": "filling adjacent cation planes in turn, normal to the polar phase's b axis", "note": "In r²SCAN and HSE06 the tetragonal cell has distorted with the cell's own period, and only 27 to 73% of the Hf and Zr that could have eight bonds keep them. That can halve its permittivity. The other methods are in a less distorted form. The tetragonal phase's atoms moved further after its cell was relaxed, which leaves a stress of 1.8 GPa in r²SCAN.", "r²SCAN+rVV10": 51.9, "r²SCAN": 38.4, "PBEsol": 50.9, "LDA": 35.4, "HSE06": 24.5}, {"member": "filling adjacent cation planes in turn, normal to the polar phase's c axis", "note": "In every method the tetragonal cell has distorted with the cell's own period, and only 53 to 60% of the Hf and Zr that could have eight bonds keep them. That can halve its permittivity. In r²SCAN+rVV10 the tetragonal cell would deform if it were wholly free, so its permittivity is only that of a held cell. The other methods weren't tested for that. The tetragonal phase's ions don't respond linearly to fields of ±1 MV/cm in r²SCAN+rVV10, so its linear values may hold only for much smaller ones.", "PBEsol": 38.2, "LDA": 40.6, "HSE06": 33.2}]}, {"quantity": "the monoclinic phase's mean static permittivity", "methods_and_checks": ["DFT, for one domain at 0 K, from structures that the learned potential PET-MAD proposed. Each functional has its own relaxations. Against measurements, the static permittivity of stress-free cells in r²SCAN+rVV10 had errors of −31 to +145% (8 values) in HfO2 and its alloys and −11 to +27% (6 values) in ZrO2 and its alloys."], "members": [{"member": "in quasi-random arrangement 1", "r²SCAN+rVV10": 17.0, "r²SCAN": 17.3, "PBEsol": 18.0, "LDA": 17.3, "HSE06": 16.7}, {"member": "in quasi-random arrangement 2", "r²SCAN+rVV10": 17.2, "r²SCAN": 17.5, "PBEsol": 18.1, "LDA": 17.4, "HSE06": 16.9}, {"member": "in quasi-random arrangement 3", "r²SCAN+rVV10": 17.7, "r²SCAN": 17.7, "PBEsol": 19.0, "LDA": 17.7, "HSE06": 17.2}, {"member": "filling adjacent cation planes in turn, normal to the polar phase's b axis", "r²SCAN+rVV10": 17.0, "r²SCAN": 17.3, "PBEsol": 17.7, "LDA": 17.0, "HSE06": 16.7}, {"member": "filling adjacent cation planes in turn, normal to the polar phase's c axis", "r²SCAN+rVV10": 17.0, "r²SCAN": 17.2, "PBEsol": 18.8, "LDA": 17.7, "HSE06": 16.7}], "agreement": {"margin": 0.2, "all methods": {"on_each_member's_sign": {"agree": 5, "disagree": 0}, "on_each_pair's_order": {"agree": 2, "disagree": 1, "too_close_to_tell": 7}}, "r²SCAN against r²SCAN+rVV10": {"on_each_member's_sign": {"agree": 5, "disagree": 0}, "on_each_pair's_order": {"agree": 3, "disagree": 0, "too_close_to_tell": 7}, "mean_difference": 0.22, "mean_absolute_difference_as_percent_of_the_mean_size": 1.3, "mean_absolute_difference_in_changes_between_members_as_percent_of_their_mean_size": 43.8}, "PBEsol against r²SCAN+rVV10": {"on_each_member's_sign": {"agree": 5, "disagree": 0}, "on_each_pair's_order": {"agree": 3, "disagree": 0, "too_close_to_tell": 7}, "mean_difference": 1.14, "mean_absolute_difference_as_percent_of_the_mean_size": 6.6, "mean_absolute_difference_in_changes_between_members_as_percent_of_their_mean_size": 162.5}, "LDA against r²SCAN+rVV10": {"on_each_member's_sign": {"agree": 5, "disagree": 0}, "on_each_pair's_order": {"agree": 3, "disagree": 0, "too_close_to_tell": 7}, "mean_difference": 0.24, "mean_absolute_difference_as_percent_of_the_mean_size": 1.4, "mean_absolute_difference_in_changes_between_members_as_percent_of_their_mean_size": 106.3}, "HSE06 against r²SCAN+rVV10": {"on_each_member's_sign": {"agree": 5, "disagree": 0}, "on_each_pair's_order": {"agree": 4, "disagree": 0, "too_close_to_tell": 6}, "mean_difference": -0.34, "mean_absolute_difference_as_percent_of_the_mean_size": 2.0, "mean_absolute_difference_in_changes_between_members_as_percent_of_their_mean_size": 25.0}}}]}